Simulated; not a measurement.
{"formula": "RaPbBr4", "space_group": "P4/mmm", "property": "refractive index and optical absorption", "method": {"name": "r²SCAN+rVV10 by independent particles, moved to HSE06's gap, without excitons, local fields, phonons or spin–orbit coupling", "program": "dft", "known_error": "In our tests on 54 crystals with direct gaps over 1.2 eV, it missed the refractive index measured below the gap by 3% on average, while Abbe numbers were about a quarter too high, and absorption near the edge was often only half the measured."}, "notes": ["If p, d or f levels of Pb form a band edge, spin–orbit coupling mixes them, which can shrink the spread between polarisations.", "The onsets share the error of HSE06's gap. In our tests on ten halides of Tl or Pb, HSE06 without spin–orbit coupling missed the measured gap by 0.3 eV on average, either way.", "In our tests on five halides of Tl or Pb, HSE06's gap with the coupling was 0.4 to 1.0 eV narrower than the measured one.", "The remaining notes are on the crystal's structure and ground state.", "Nearly all the compounds of Ra from which the hull is built are copies of like elements' compounds, so a missing competing phase is likelier than usual.", "Without spin–orbit coupling, the gap in r²SCAN+rVV10 of a halide of Tl or Pb is typically about 10% too narrow.", "With spin–orbit coupling a gap in r²SCAN+rVV10 is usually too narrow, so it needn't be nearer the real one than the gap without."], "caution": "Some of these results are doubtful; see the notes after them.", "structure": {"cell": {"a": 5.334, "c": 7.651}, "sites": [["Ra", "1a", 0, 0, 0], ["Pb", "1d", 0.5, 0.5, 0.5], ["Br", "4i", 0, 0.5, 0.2663]], "relaxed_in": "r²SCAN+rVV10", "starting_structure": "a guess, made by putting other elements into another crystal's structure, with its cell estimated from like compounds, by learned potentials and a fit to DFT's volumes"}, "values": {"refractive_index_at_long_wavelengths": 2.01, "electronic_permittivity": 4.05, "refractive_index_at_589_nm": 2.08, "refractive_index_at_589_nm_by_polarisation": {"across c": 2.09, "along c": 2.07}, "birefringence_at_long_wavelengths": 0.013, "birefringence_at_589_nm": 0.02, "abbe_number": 19, "onset_of_direct_absorption_at_1_per_μm_eV": 3.7, "onset_above_band_gap_eV": 0.2, "onset_of_direct_absorption_at_10_per_μm_eV": 4.82, "direct_absorption_at_589_nm_per_μm": 0, "efficiency_of_an_ideal_solar_cell_0.5_μm_thick_by_direct_absorption_percent": 0.5}, "ground_state": {"method": "r²SCAN+rVV10", "program": "dft", "energy_above_hull_meV_per_atom": 54, "magnetic_order": "none"}, "notes_on_the_results": {"notes": ["Every transition is moved up by 0.60 eV, which makes the least direct gap 3.68 eV, as in HSE06. The band gap in HSE06 is 3.50 eV, and without phonons nothing is absorbed between the two.", "The transition across r²SCAN+rVV10's least direct gap, at Z, is allowed: its Kane energy 2|p|²/m is 2.97 eV, as a mean over polarisations (4.5 across c and 0.00 along c). That is summed over the 2 transitions within about 0.03 eV of the lowest.", "Some polarisation reaches 1 per μm at 3.69 eV, and at 4.26 eV all of them do, a spread of 0.57 eV. By axis, it is first reached at 3.69 eV across c and 4.26 eV along c.", "Up to 11 eV, the mean ε₂, smoothed by 0.1 eV, has peaks of 9.1 at 5.5 eV, 4.4 at 6.8 eV and 4.7 at 9.1 eV.", "Spin–orbit coupling, which is left out, narrows the least direct gap by 0.61 eV, and may move the onsets by as much. A solar cell's efficiency could be far from this one."]}, "run_times": {"this_property": ["HSE06 single point with band energies (6 atoms, 75 k-points, bands at 6 k-points): 15 s on 16 vCPUs (Intel Xeon).", "r²SCAN+rVV10 single point with independent-particle optics, 2 runs (6 atoms, 72 k-points): 29 s (1 k-point for the optics, 21 empty bands) and 91 s (43 empty bands, k·p interpolation between the k-points) on 4 vCPUs (Intel Xeon).", "Together these used 12 vCPU-minutes."]}}